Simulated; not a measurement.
{"formula": "PbZrO3", "space_group": "Cm", "property": "orbital make-up of the electronic states", "method": {"name": "r²SCAN, with Löwdin's projections of the states", "program": "our DFT code", "known_error": "In our tests on 61 crystals, our DFT code and VASP agreed within 0.05 eV on a centre and 1 point on a share nine times in ten, but another choice of orbitals often changes a share by 10 to 60% of itself, and typically moves a centre by 0.1 eV, or by 0.3 for an early metal's d and 0.7 for a metal's p."}, "notes": ["Our DFT code projects the states on free atoms' orbitals, made orthogonal by Löwdin's method, and our own script averages over energy, so counts and shares are approximate.", "A shell's centre is the mean energy of the middle 80% of its filled states, over all its element's atoms, and its marks are the means around their 10% and 90% points. Its count includes its share of the bonds, so a formally empty shell has one too.", "What a shell has below the lowest energy that is counted, as in the 2s bands of N, O and F, is left out, so its count can be short.", "Energies are from the valence-band top, and states are counted down to −12 eV, or −17 for Pb 6s. A shell may have gaps between its marks, so its centre is a mean and needn't be a level. Weight in a distant band can pull a mark far out, and the centre too.", "The shares of the highest filled and the lowest empty state are means over any states that are degenerate with them. Those within 0.3 eV can differ, since a flatter band nearby can outweigh that state.", "The rest of the states lies in shells that aren't named, such as most elements' outer s, or in no orbital, as between the atoms. Most metals' empty p shells aren't projected on, so their neighbours' counts and shares take in part of that weight.", "These states are calculated without spin–orbit coupling, which would split Pb 6p.", "The remaining notes are on the crystal's structure and ground state.", "The gap in r²SCAN is typically 20 to 30% too narrow, by our tests.", "With spin–orbit coupling a gap in r²SCAN is usually too narrow, so it needn't be nearer the real one than the gap without."], "structure": {"cell": {"a": 8.39, "b": 8.267, "c": 4.203, "beta": 90.6}, "sites": [["Pb", "2a", 0, 0, 0], ["Pb", "2a", 0.4837, 0, 0.9485], ["Zr", "4b", 0.2133, 0.2505, 0.5209], ["O", "2a", 0.1613, 0, 0.5526], ["O", "2a", 0.7129, 0, 0.5795], ["O", "4b", 0.1873, 0.233, 0.0392], ["O", "4b", 0.4516, 0.2193, 0.5635]], "relaxed_in": "r²SCAN", "starting_structure": "a calculated one from the Materials Project"}, "values": {"filled_shells": {"Pb 6s": {"electrons_per_atom": 1.8, "centre_eV": -5.57, "lower_mark_eV": -7.2, "upper_mark_eV": -0.7}, "Pb 6p": {"electrons_per_atom": 0.9, "centre_eV": -2.87, "lower_mark_eV": -4.2, "upper_mark_eV": -1.0}, "Zr 4d": {"electrons_per_atom": 1.8, "centre_eV": -3.26, "lower_mark_eV": -5.3, "upper_mark_eV": -1.5}, "O 2p": {"electrons_per_atom": 4.9, "centre_eV": -2.2, "lower_mark_eV": -4.2, "upper_mark_eV": -0.8}}, "shares_within_0.3_eV_of_the_valence_band_top_percent": {"O 2p": 74, "Pb 6s": 20, "Pb 6p": 4, "Zr 4d": 1, "the rest": 2}, "shares_within_0.3_eV_of_the_conduction_band_bottom_percent": {"Pb 6p": 70, "O 2p": 8, "Zr 4d": 4, "Pb 6s": 1, "the rest": 16}, "shares_of_the_highest_filled_state_percent": {"O 2p": 72, "Pb 6s": 22, "Pb 6p": 5, "the rest": 1}, "shares_of_the_lowest_empty_state_percent": {"Pb 6p": 72, "O 2p": 6, "Zr 4d": 4, "the rest": 18}}, "ground_state": {"method": "r²SCAN", "program": "our DFT code", "energy_above_hull_meV_per_atom": 38, "magnetic_order": "none"}, "notes_on_the_results": {"notes": ["The remaining notes are on the crystal's structure and ground state.", "The crystal's relaxation began in space group Pm with 20 atoms in the primitive cell, and ended within 0.03 Å of the higher symmetry of space group Cm."]}, "run_times": {"this_property": ["Our DFT code, r²SCAN single point with density of states (10 atoms, 150 k-points, 1,300-point k-mesh for the density of states): 29 s on 16 vCPUs (AMD EPYC)."]}}